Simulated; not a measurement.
{"formula": "LaYMg4", "space_group": "F-43m", "property": "optical response and colour of a metal", "method": {"name": "r²SCAN", "program": "dft", "known_error": "In our tests on 21 metals, its reflectance near 633 nm missed the measured one by 4 percentage points in the median, but by 19 to 28 in copper, TiN and AuAl₂, and in an earlier test by 38 in VN."}, "notes": ["The spectrum is that of independent particles, without local fields or spin–orbit coupling. The free electrons' damping isn't calculated, but taken as 0.1 eV. The transitions between bands are smeared by 0.1 eV, and their lifetimes, which would smooth peaks and dips, are left out.", "A reflectance is a flat surface's at normal incidence, and the colour is that of its mirror reflection in daylight. They and ε are means over polarisations. The film is free-standing and has that mean ε, and the sunlight is AM1.5G. The sphere is far smaller than the wavelength, and a value for a range is a mean over photon energy.", "r²SCAN misplaces the f levels of La, so the transitions from or to them are unreliable.", "The lowest plasmon is taken as the first energy at which ε₁ rises through zero with an ε₂ under 2, or under 5 if that zero is sharp. The strongest peak of energy loss can lie far higher."], "structure": {"cell": {"a": 8.669}, "sites": [["La", "4a", 0, 0, 0], ["Y", "4c", 0.25, 0.25, 0.25], ["Mg", "16e", 0.6246, 0.6246, 0.6246]], "relaxed_in": "r²SCAN", "starting_structure": "a calculated one from the Materials Project"}, "values": {"unscreened_plasma_energy_of_free_electrons_eV": 3.24, "lowest_plasmon_eV": 4.68, "interband_onset_eV": null, "width_of_clear_window_above_plasmon_eV": 0.0, "reflectance_percent": {"450 nm": 58, "550 nm": 61, "633 nm": 59, "650 nm": 58}, "permittivity_at_633_nm": {"ε1": -6.0, "ε2": 16}, "interband_ε2": {"0.5 eV": 111, "0.75 eV": 64, "1 eV": 42, "1.25 eV": 30, "1.5 eV": 16, "2 eV": 16, "3 eV": 7.5, "5 eV": 8.5}, "plasmonic_quality_−ε1/ε2_at_633_nm": 0.37, "colour_CIELAB": {"L*": 82, "a*": -2, "b*": 2, "C*": 3}, "sunlight_absorbed_by_an_opaque_piece_percent": 34, "daylight_through_a_10_nm_film_percent": 29, "absorption_of_a_small_sphere_in_water_um2_per_um3": {"400 to 700 nm": 23, "700 to 1350 nm": 5.4}, "mean_interband_ε2_from_800_to_2500_nm": 47}, "ground_state": {"method": "r²SCAN", "program": "dft", "energy_above_hull_meV_per_atom": 15, "magnetic_order": "none"}, "notes_on_the_results": {"notes": ["With the transitions between bands, the lowest plasmon lies at 4.68 eV, where the mean ε₁ rises through zero and ε₂, with the free electrons' part, is 4.9. With such a loss a zero counts only if its width is under a fifth of its energy, and this one's width is 0.61 eV.", "Up to 8 eV, the mean ε₂ of the transitions between bands has a local peak of 10 at 4.9 eV. It is already over 1 at 0.3 eV, the lowest energy that is looked at, so no onset is given. It is over 1 at the plasmon, so no clear window, in which it would stay under 1, opens there.", "Between 0.5 and 5 eV, a small sphere of it in water absorbs with its most prominent peak at 4.56 eV, where its cross-section for each volume is 101 μm² per μm³ and ε is −2.3 + 4.5i. The sphere's plasmon needs ε₁ near −3.5 and a small ε₂."]}, "run_times": {"this_property": ["r²SCAN single point with independent-particle optics (6 atoms, 7×7×7 k-mesh, 96 bands, k·p interpolation between the k-points): 35 s on 4 vCPUs (AMD EPYC)."]}}